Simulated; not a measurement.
{"formula": "Na2ReBr6", "space_group": "R-3", "property": "relaxed structure and formation energy", "method": {"name": "r²SCAN+rVV10", "program": "our DFT code", "known_error": "On layered crystals in our tests, it missed measured formation enthalpies by 0.08 eV per atom and volumes by 1.9% on average. Its competing phases and elements may have used any of our builds. Put on one zero, their energies agreed within 0.13 meV per atom in nine of ten, but about one magnetic run in fifty ended in another state."}, "notes": ["The values with spin–orbit coupling rest on a further run, with no atom moved and the spins started along c. All the others leave it out. In our tests on six compounds, our DFT code and VASP differed by 0.01 eV per atom on average in the coupling's effect on the formation energy.", "The hull is built from a list of measured and predicted phases of these elements, in the same method. Most of those were relaxed by a learned potential and then loosely by DFT, which in a few left the potential's cell as it was.", "In our tests the cohesive energies of 22 transition metals missed by 0.4 eV per atom on average, and a compound carries its elements' errors in proportion.", "The formation energy is relative to bcc Na, hcp Re and solid Br₂.", "Its gap is called direct or indirect in the zone of the magnetic cell, which is twice as large as the crystal's primitive cell and folds its bands.", "Without a U, the gap in r²SCAN+rVV10 of a compound with moments on an open d shell can be several times too narrow.", "With spin–orbit coupling a gap in r²SCAN+rVV10 is usually too narrow, so it needn't be nearer the real one than the gap without.", "The magnetic orders were compared without spin–orbit coupling, which is strong on Re, and can change which is lowest.", "r²SCAN+rVV10 can choose the wrong magnetic order, or give one to a crystal that really has none."], "values": {"formation_energy_eV_per_atom": -1.037, "energy_above_hull_meV_per_atom": 0, "cohesive_energy_eV_per_atom": 3.17, "band_gap_eV": 1.78, "gap_is_direct": false, "least_direct_gap_eV": 1.88, "density_g_per_cm3": 4.63, "volume_Å3_per_atom": 28.37, "magnetic_order": "antiferromagnetic", "kind_of_order_is_decided_in_this_method": true, "net_moment_μB_per_formula_unit": 0.0, "formation_energy_with_spin_orbit_eV_per_atom": -1.027, "band_gap_with_spin_orbit_eV": 1.6, "dimensions_of_bonding": 2, "is_polar": false, "nearest_neighbours_Å": {"Re–Br": 2.53, "Na–Br": 2.91}, "neighbours": {"Na": "6 Br (3 at 2.91 and 3 at 2.96 Å) [NaBr₆ octahedron, angles 76 to 105°]", "Re": "6 Br at 2.53 Å [ReBr₆ octahedron]", "Br": "1 Re at 2.53 Å and 2 Na at 2.91 and 2.96 Å"}, "lowest_mixture_of_other_formulas": [{"formula": "ReBr4", "space_group": "P2/c", "share_of_atoms": 0.556, "formation_energy_eV_per_atom": -0.393, "structure_is_by_analogy": true}, {"formula": "NaBr", "space_group": "Fm-3m", "share_of_atoms": 0.444, "formation_energy_eV_per_atom": -1.8, "structure_is_from": "the Materials Project"}], "energy_above_that_mixture_meV_per_atom": -19}, "structure": {"cell": {"a": 7.028, "c": 17.907}, "sites": [["Na", "6c", 0, 0, 0.3163], ["Re", "3a", 0, 0, 0], ["Br", "18f", 0.0315, 0.3059, 0.0826]], "relaxed_in": "r²SCAN+rVV10", "before_relaxation": {"source": "a calculated one, made by putting other elements into a structure from the Materials Project or the Crystallography Open Database and relaxing it with the learned potential PET-OMat", "space_group": "R-3", "cell": {"a": 7.237, "c": 20.361}, "sites": [["Na", "6c", 0, 0, 0.3294], ["Re", "3a", 0, 0, 0], ["Br", "18f", 0.0091, 0.2896, 0.0732]]}}, "notes_on_the_results": {"notes": ["DFT reaches this structure both by itself and after a learned potential has taken the relaxation's first steps. No distortion of lower symmetry was looked for, except any that an order of spins or orbitals brings, so the crystal may be unstable against one.", "Through its 6 Br, Na shares edges with 3 Na and 3 Re. Through its 6 Br, Re shares edges with 6 Na.", "The strongest bonds, judged by their lengths, form layers, and the shortest contact between those is Br–Br at 3.82 Å.", "Another structure of this formula, one built by analogy with a form of K₂ReBr₆, in space group Fm-3m, lies 91 meV per atom above the crystal.", "The relaxed crystal is itself among the listed phases, one from our own calculations."]}, "run_times": {"relaxation_and_ground_state": ["Our DFT code, r²SCAN+rVV10 single point, 12 runs: from 4 s (9 atoms, 3×3×3 k-mesh, light settings) to 29 s (18 atoms, 32 k-points, spin-polarised, light settings) on 4 vCPUs, summing to 2.8 min.", "Our DFT code, r²SCAN+rVV10 relaxation, 5 runs (9 atoms, spin-polarised): from 5 s (3×3×3 k-mesh, 2 steps) to 29 s (6×6×6 k-mesh, 2 steps) on 4 vCPUs, summing to 87 s.", "Our DFT code, r²SCAN+rVV10 relaxation (18 atoms, 108 k-points, spin-polarised, 3 steps): 4 s on one H100 GPU.", "Our DFT code, r²SCAN+rVV10 single point with band energies, 2 runs (18 atoms, spin-polarised): 3 s (18 k-points, bands at 12 k-points) and 4 s (108 k-points, bands at 73 k-points) on one H100 GPU.", "Our DFT code, r²SCAN+rVV10 single point with band energies (18 atoms, 108 k-points, bands at 68 k-points, spin-polarised): 37 s on 16 vCPUs (AMD EPYC).", "Our DFT code, r²SCAN+rVV10+SOC single point with band energies (18 atoms, 18 k-points, bands at 12 k-points): 1.7 min on 4 vCPUs (Intel Xeon 6975P-C).", "Our DFT code, r²SCAN+rVV10+SOC single point with band energies (18 atoms, 18 k-points, with a search for the band edges over many further k-points): 26 s on 16 vCPUs (AMD EPYC).", "Together these used 40 vCPU-minutes and 11 s of an H100."]}}